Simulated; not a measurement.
{"formula": "MgAu6In", "space_group": "Amm2", "property": "electric field gradients and quadrupole couplings", "method": {"name": "r²SCAN", "program": "dft", "known_error": "These runs use's own PAW data, which differ from the ground state's."}, "notes": ["The gradients are for atoms at rest. Vzz is the tensor's principal value of largest size. A coupling is the size of eQVzz/h, for the isotope's tabulated quadrupole moment Q (Stone, IAEA, INDC(NDS)-0833, 2021). A site's number counts its element's sites in the structure's order.", "Spin–orbit coupling is left out, which can move the gradients at and beside Au and In. In our tests it moved some heavy elements' by next to nothing, and Bi's in Bi₂Se₃ by over half."], "caution": "Some of these results are doubtful; see the notes after them.", "values": {"sites": {"Mg": {"Vzz_1e21_V_per_m2": -0.29, "asymmetry": 0.0, "isotope": "25Mg", "quadrupole_coupling_size_MHz": 1.39, "highest_NQR_line_MHz": 0.418}, "Au1": {"Vzz_1e21_V_per_m2": 6.96, "asymmetry": 0.7, "Vzz_axis": "along b (towards a neighbouring Mg)", "isotope": "197Au", "quadrupole_coupling_size_MHz": 92.0, "highest_NQR_line_MHz": 49.6}, "Au2": {"Vzz_1e21_V_per_m2": -6.68, "asymmetry": 0.3, "Vzz_axis": "along c", "isotope": "197Au", "quadrupole_coupling_size_MHz": 88.3, "highest_NQR_line_MHz": 44.8}, "Au3": {"Vzz_1e21_V_per_m2": 6.22, "asymmetry": 0.88, "Vzz_axis": "towards a neighbouring Mg", "isotope": "197Au", "quadrupole_coupling_size_MHz": 82.3, "highest_NQR_line_MHz": 46.2}, "Au4": {"Vzz_1e21_V_per_m2": -7.0, "asymmetry": 0.22, "Vzz_axis": "at 28° to its shortest bond (to Au)", "isotope": "197Au", "quadrupole_coupling_size_MHz": 92.5, "highest_NQR_line_MHz": 46.6}, "In": {"Vzz_1e21_V_per_m2": -0.54, "asymmetry": 0.6, "isotope": "115In", "quadrupole_coupling_size_MHz": 10.0, "highest_NQR_line_MHz": 1.62}}}, "structure": {"cell": {"a": 4.813, "b": 5.827, "c": 10.175}, "sites": [["Mg", "2a", 0, 0, 0], ["Au", "2a", 0, 0, 0.499], ["Au", "2b", 0.5, 0, 0.1643], ["Au", "4d", 0, 0.2492, 0.2501], ["Au", "4e", 0.5, 0.247, 0.9174], ["In", "2b", 0.5, 0, 0.666]], "relaxed_in": "r²SCAN", "starting_structure": "a calculated one from the Alexandria database"}, "ground_state": {"method": "r²SCAN", "program": "dft", "energy_above_hull_meV_per_atom": 16, "magnetic_order": "none"}, "notes_on_the_results": {"notes": ["By Löwdin's projections in the DFT code, Au1's d orbitals hold 9.76 electrons, and dxy + dx²−y² − (dxz + dyz)/2 − dz² is −0.02, with z along the axis of Vzz; Au2's d orbitals hold 9.76 electrons, and dxy + dx²−y² − (dxz + dyz)/2 − dz² is −0.01, with z along the axis of Vzz; Au4's d orbitals hold 9.76 electrons, and dxy + dx²−y² − (dxz + dyz)/2 − dz² is −0.01, with z along the axis of Vzz. These counts move charge from anions to cations, so they compare only between sites with like neighbours, and to about 0.03 electron. A positive imbalance makes Vzz more positive, but uneven p orbitals, which aren't counted, often outweigh it.", "The gradient at Au1, Au2, Au3 and Au4 is less sure than the known error says. Those of linear gold(I) were 11 to 38% too small, and those of square-planar gold(III) up to 1.9 mm/s off, most of all where the measured one is near zero.", "At Mg and In, a coarser mesh of k-points may change the gradient by up to a quarter, or by 0.04 × 10²¹ V/m² where it is small.", "Where the asymmetry is near 1, Vzz's sign and axis say little.", "The remaining notes are on the crystal's structure and ground state.", "The crystal's structure is within 0.1 Å of space group P-6m2."]}, "run_times": {"this_property": ["r²SCAN single point with electric field gradients (8 atoms, 2,808 k-points): 2.9 min on 4 vCPUs (Intel Xeon).", "r²SCAN single point with electric field gradients on a coarser k-mesh as a check (8 atoms, 1,344 k-points): 84 s on 4 vCPUs (Intel Xeon).", "r²SCAN single point (8 atoms, 640 k-points): 50 s on 4 vCPUs (AMD EPYC).", "Together these used 21 vCPU-minutes."]}}